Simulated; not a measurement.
{"formula": "La3Ga2Ge3", "space_group": "I4cm", "property": "electric field gradients and quadrupole couplings", "method": {"name": "r²SCAN", "program": "dft", "known_error": "In our tests on 74 crystals, 83 quadrupole couplings of various elements lay typically 10% from the measured ones, and within 25% four times in five, though small ones can be far off."}, "notes": ["The gradients are for atoms at rest. Vzz is the tensor's principal value of largest size. A coupling is the size of eQVzz/h, for the isotope's tabulated quadrupole moment Q (Stone, IAEA, INDC(NDS)-0833, 2021). A site's number counts its element's sites in the structure's order.", "At La1, La2, Ge1 and Ge2, a coarser mesh of k-points may change the gradient by up to a quarter, or by 0.04 × 10²¹ V/m² where it is small."], "caution": "The crystal's structure or ground state is in some doubt; see the notes after the results.", "values": {"sites": {"La1": {"Vzz_1e21_V_per_m2": -4.49, "asymmetry": 0.0, "isotope": "139La", "quadrupole_coupling_size_MHz": 22.4, "highest_NQR_line_MHz": 4.8}, "La2": {"Vzz_1e21_V_per_m2": -8.43, "asymmetry": 0.31, "isotope": "139La", "quadrupole_coupling_size_MHz": 42.0, "highest_NQR_line_MHz": 8.91}, "Ga": {"Vzz_1e21_V_per_m2": 3.83, "asymmetry": 0.32, "Vzz_axis": "at 62° to its shortest bond (to Ge)", "isotope": "69Ga", "quadrupole_coupling_size_MHz": 15.8, "highest_NQR_line_MHz": 8.04}, "Ge1": {"Vzz_1e21_V_per_m2": 5.46, "asymmetry": 0.0, "isotope": "73Ge", "quadrupole_coupling_size_MHz": 25.9, "highest_NQR_line_MHz": 4.31}, "Ge2": {"Vzz_1e21_V_per_m2": 6.14, "asymmetry": 0.57, "isotope": "73Ge", "quadrupole_coupling_size_MHz": 29.1, "highest_NQR_line_MHz": 4.71}}}, "structure": {"cell": {"a": 8.207, "c": 11.667}, "sites": [["La", "4a", 0, 0, 0], ["La", "8c", 0.166, 0.666, 0.2429], ["Ga", "8c", 0.1352, 0.6352, 0.9382], ["Ge", "4a", 0, 0, 0.2528], ["Ge", "8c", 0.1463, 0.6463, 0.5453]], "relaxed_in": "r²SCAN", "starting_structure": "a guess, made by putting other elements into another crystal's structure, and relaxing or resizing it with learned potentials"}, "ground_state": {"method": "r²SCAN", "program": "dft", "energy_above_hull_meV_per_atom": 26, "magnetic_order": "none"}, "notes_on_the_results": {"notes": ["By Löwdin's projections, Ga's p orbital along the axis of Vzz holds 0.63 electrons, and the two across it 0.73 each on average. These counts move charge from anions to cations, so they compare only between sites with like neighbours, and to about 0.03 electron. In our tests an imbalance of under 0.2 electron followed the gradient poorly.", "The remaining notes are on the crystal's structure and ground state.", "Another structure of this formula, one built by analogy with a form of Er₃Ga₂Ge₃, in space group Cmcm, lies 14 meV per atom below the crystal."]}, "run_times": {"this_property": ["r²SCAN single point with electric field gradients (16 atoms, 8×8×8 k-mesh): 40 s on 16 vCPUs (Intel Xeon).", "r²SCAN single point with electric field gradients (16 atoms, 6×6×6 k-mesh): 84 s on 4 vCPUs (Intel Xeon).", "r²SCAN single point (16 atoms, 6×6×6 k-mesh): 2.1 min on 4 vCPUs (Intel Xeon).", "Together these used 25 vCPU-minutes."]}}